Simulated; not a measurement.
{"formula": "Ba2AlSbS5", "space_group": "Pnma", "property": "orbital make-up of the electronic states", "method": {"name": "r²SCAN+rVV10, with Löwdin's projections of the states", "program": "our DFT code", "known_error": "In our tests on 61 crystals, our DFT code and VASP agreed within 0.05 eV on a centre and 1 point on a share nine times in ten, but another choice of orbitals often changes a share by 10 to 60% of itself, and typically moves a centre by 0.1 eV, or by 0.3 for an early metal's d and 0.7 for a metal's p."}, "notes": ["Our DFT code projects the states on free atoms' orbitals, made orthogonal by Löwdin's method, and our own script averages over energy, so counts and shares are approximate.", "A shell's centre is the mean energy of the middle 80% of its filled states, over all its element's atoms, and its marks are the means around their 10% and 90% points. Its count includes its share of the bonds, so a formally empty shell has one too.", "Energies are from the valence-band top, and states are counted down to −17 eV. A shell may have gaps between its marks, so its centre is a mean and needn't be a level. Weight in a distant band can pull a mark far out, and the centre too.", "The shares of the highest filled and the lowest empty state are means over any states that are degenerate with them. Those within 0.3 eV can differ, since a flatter band nearby can outweigh that state.", "The rest of the states lies in shells that aren't named, such as most elements' outer s, or in no orbital, as between the atoms. Most metals' empty p shells aren't projected on, so their neighbours' counts and shares take in part of that weight.", "The empty d shell of Ba is projected on for the shares, and not for the counts.", "The d shell of Ba is wide enough to take in part of the neighbours' states, so its weight in the filled states can be too high.", "These states are calculated without spin–orbit coupling, which would split Ba 5p and Sb 5p.", "The remaining notes are on the crystal's structure and ground state.", "The gap in r²SCAN+rVV10 is typically 20 to 30% too narrow, by our tests."], "structure": {"cell": {"a": 12.155, "b": 8.886, "c": 8.959}, "sites": [["Ba", "8d", 0.1769, 0.0072, 0.12], ["Al", "4c", 0.4058, 0.25, 0.3255], ["Sb", "4c", 0.4772, 0.25, 0.975], ["S", "4c", 0.0063, 0.25, 0.9714], ["S", "4c", 0.228, 0.25, 0.3805], ["S", "4c", 0.2892, 0.25, 0.8805], ["S", "8d", 0.0545, 0.5525, 0.6744]], "relaxed_in": "r²SCAN+rVV10", "starting_structure": "a calculated one from the Open Quantum Materials Database"}, "values": {"filled_shells": {"Ba 5p": {"electrons_per_atom": 6.0, "centre_eV": -11.93, "lower_mark_eV": -12.6, "upper_mark_eV": -11.1}, "Al 3p": {"electrons_per_atom": 1.8, "centre_eV": null, "lower_mark_eV": null, "upper_mark_eV": -1.8}, "Sb 5s": {"electrons_per_atom": 1.8, "centre_eV": -7.64, "lower_mark_eV": -13.2, "upper_mark_eV": -0.7}, "Sb 5p": {"electrons_per_atom": 2.4, "centre_eV": null, "lower_mark_eV": null, "upper_mark_eV": -0.9}, "S 3p": {"electrons_per_atom": 5.0, "centre_eV": -1.75, "lower_mark_eV": -4.2, "upper_mark_eV": -0.6}}, "shares_within_0.3_eV_of_the_valence_band_top_percent": {"S 3p": 73, "Sb 5p": 10, "Sb 5s": 10, "Ba 5d": 2, "Al 3p": 1, "the rest": 4}, "shares_within_0.3_eV_of_the_conduction_band_bottom_percent": {"Sb 5p": 39, "Ba 5d": 22, "S 3p": 15, "Al 3p": 5, "Sb 5s": 2, "the rest": 17}, "shares_of_the_highest_filled_state_percent": {"S 3p": 72, "Sb 5s": 11, "Sb 5p": 11, "Ba 5d": 2, "Al 3p": 1, "the rest": 3}, "shares_of_the_lowest_empty_state_percent": {"Ba 5d": 42, "Sb 5p": 28, "S 3p": 11, "Sb 5s": 3, "Al 3p": 3, "the rest": 12}}, "ground_state": {"method": "r²SCAN+rVV10", "program": "our DFT code", "energy_above_hull_meV_per_atom": 0, "magnetic_order": "none"}, "notes_on_the_results": {"notes": ["Part of Al 3p lies far down, among the s bands, which pull its lower mark down to −12.7 eV, and can pull its centre too, which comes out at −6.64 eV, so neither is given as a value.", "Part of Sb 5p lies far down, among the s bands, which pull its lower mark down to −11.8 eV, and can pull its centre too, which comes out at −3.96 eV, so neither is given as a value.", "The highest energy at which Ba 5p holds most of the states is −11.58 eV, with no empty range between that and the next filled states."]}, "run_times": {"this_property": ["Our DFT code, r²SCAN+rVV10 single point with density of states, 2 runs (36 atoms, 3×3×3 k-mesh, 245-point k-mesh for the density of states): 1.8 to 2.1 min each on 16 vCPUs (AMD EPYC).", "Of these, the runs added for the analysis of the shells (methods run: r²SCAN+rVV10) used 34 vCPU-minutes.", "Of these, the runs added for the analysis of the band edges (methods run: r²SCAN+rVV10) used 29 vCPU-minutes.", "A calculation may also rest on runs that weren't added for it."]}}